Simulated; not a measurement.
{"formula": "CaPtBi", "space_group": "Pnma", "property": "Bader charges", "method": {"name": "r²SCAN, with Bader's analysis of the density", "program": "our DFT code", "known_error": "In our tests on over 100 crystals, our DFT code's and VASP's mean charges of an element differed by 0.01 e in the median, and by about 0.3 e at most, in perchlorates, where our DFT code's match a calculation with all the electrons."}, "notes": ["A Bader charge is not an oxidation state: in a salt it's usually smaller, and in an alloy it also counts how the atoms share the space.", "Our own script averages the atoms' charges, and gives any maximum of the density on a bond between two like atoms of a non-metal or metalloid to those atoms.", "Electrons between the atoms, as in an electride, count as an atom's unless the density has a maximum there.", "The values leave out spin–orbit coupling."], "structure": {"cell": {"a": 7.46, "b": 4.725, "c": 8.162}, "sites": [["Ca", "4c", 0.0093, 0.25, 0.1974], ["Pt", "4c", 0.2958, 0.25, 0.9154], ["Bi", "4c", 0.1848, 0.25, 0.5904]], "relaxed_in": "r²SCAN", "starting_structure": "a calculated one from the Open Quantum Materials Database"}, "values": {"mean_charges_e": {"Ca": 1.42, "Pt": -1.35, "Bi": -0.07}, "mean_basin_volumes_Å3": {"Ca": 14.2, "Pt": 29.7, "Bi": 28.0}}, "ground_state": {"method": "r²SCAN", "program": "our DFT code", "energy_above_hull_meV_per_atom": 0, "magnetic_order": "none"}, "run_times": {"this_property": ["Our DFT code, r²SCAN single point with Bader charges (12 atoms, 320 k-points): 16 s on 16 vCPUs (AMD EPYC)."]}}